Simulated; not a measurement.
{"formula": "BaCaTc2O8", "space_group": "P-3m1", "property": "relaxed structure and formation energy", "method": {"name": "r²SCAN", "program": "dft", "known_error": "On oxides and halides in our tests, it missed measured formation enthalpies by 0.07 eV per atom and volumes by 1% on average. Its competing phases and elements may have used any of our builds. Put on one zero, their energies agreed within 0.13 meV per atom in nine of ten, but about one magnetic run in fifty ended in another state."}, "notes": ["A learned potential took the relaxation's first steps, and DFT finished it. No distortion of lower symmetry was looked for, except any that an order of spins or orbitals brings, so the crystal may be unstable against one.", "The hull is built from a list of measured and predicted phases of these elements, in the same method. Most of those were relaxed by a learned potential and then loosely by DFT, which in a few left the potential's cell as it was.", "In our tests the cohesive energies of 22 transition metals missed by 0.4 eV per atom on average, and a compound carries its elements' errors in proportion.", "The density takes Tc's mass number as 98.", "A label such as O1 counts that element's sites, in the structure's order.", "The formation energy is relative to bcc Ba, fcc Ca, hcp Tc and O₂ molecules.", "Our list of phases has no other structure of this formula, so none was compared.", "Technetium has no stable isotope, so this crystal is radioactive.", "r²SCAN can choose the wrong magnetic order, or give one to a crystal that really has none."], "caution": "Some of these results are doubtful; see the notes after them.", "values": {"formation_energy_eV_per_atom": -2.176, "energy_above_hull_meV_per_atom": 81, "cohesive_energy_eV_per_atom": 5.46, "band_gap_eV": 0.28, "gap_is_direct": false, "least_direct_gap_eV": 0.34, "density_g_per_cm3": 3.71, "volume_Å3_per_atom": 18.7, "magnetic_order": "antiferromagnetic", "kind_of_order_is_decided_in_this_method": false, "net_moment_μB_per_formula_unit": 0.0, "dimensions_of_bonding": 3, "is_polar": false, "nearest_neighbours_Å": {"Tc–O": 1.75, "Ca–O": 2.32, "Ba–O": 2.78}, "neighbours": {"Ba": "12 O (6 at 2.78 and 6 at 3.38 Å)", "Ca": "6 O at 2.32 Å [CaO₆ octahedron, angles 79 to 101°]", "Tc": "4 O (1 at 1.75 and 3 at 1.76 Å) [TcO₄ tetrahedron]", "O1": "1 Tc at 1.75 Å and 3 Ba at 3.38 Å", "O2": "1 Tc at 1.76 Å, 1 Ca at 2.32 Å and 1 Ba at 2.78 Å"}, "shortest_distances_of_other_pairs_Å": {"Ba–Tc": 3.77, "Ba–Ca": 3.79, "Ca–Tc": 3.98}, "lowest_mixture_of_other_formulas": [{"formula": "BaTcO4", "space_group": "I4_1/a", "share_of_atoms": 0.5, "formation_energy_eV_per_atom": -2.254, "structure_is_from": "OQMD"}, {"formula": "CaTcO4", "space_group": "I4_1/a", "share_of_atoms": 0.5, "formation_energy_eV_per_atom": -2.259, "structure_is_from": "OQMD"}], "energy_above_that_mixture_meV_per_atom": 81}, "structure": {"cell": {"a": 5.849, "c": 7.574}, "sites": [["Ba", "1a", 0, 0, 0], ["Ca", "1b", 0, 0, 0.5], ["Tc", "2d", "1/3", "2/3", 0.2211], ["O", "2d", "1/3", "2/3", 0.9903], ["O", "6i", 0.1673, 0.8327, 0.2913]], "relaxed_in": "r²SCAN", "before_relaxation": {"source": "a calculated one from the Alexandria database", "space_group": "P-3m1", "cell": {"a": 5.929, "c": 7.695}, "sites": [["Ba", "1a", 0, 0, 0], ["Ca", "1b", 0, 0, 0.5], ["Tc", "2d", "1/3", "2/3", 0.2232], ["O", "2d", "1/3", "2/3", 0.9928], ["O", "6i", 0.1667, 0.8333, 0.2932]]}}, "notes_on_the_results": {"notes": ["The lowest orders lie so close that the rougher and the final runs rank them differently, so the kind of order isn't decided.", "Through its 12 O, Ba shares faces with 2 Ca, and edges with 6 Ba and 6 Tc. Through its 6 O, Ca shares faces with 2 Ba, and corners with 6 Tc. Through its 4 O, Tc shares edges with 3 Ba, and corners with 3 Ca.", "A distortion to a lower symmetry strains the crystal by up to 2.3% and shifts atoms by up to 0.08 Å, which is averaged out in the structure that is given.", "The band gap is indirect, from a point near k = (0.25, 0.25, 0.47) to Γ. The least direct gap lies at a point near k = (0.21, 0.19, 0.5). Here k is in the reciprocal axes of the conventional cell.", "Without a U, the gap in r²SCAN of a compound with moments on an open d shell can be several times too narrow."]}, "run_times": {"relaxation_and_ground_state": ["The learned potential PET-MAD, first guess at the structure, which DFT may not use (12 atoms): 9 s on 4 vCPUs (AMD EPYC).", "r²SCAN single point, 8 runs (12 atoms): from 16 s (48 k-points, spin-polarised) to 50 s (72 k-points, spin-polarised, light settings) on 4 vCPUs (Intel Xeon), summing to 3.1 min.", "r²SCAN single point, 19 runs (spin-polarised): from 9 s (24 atoms, 50 k-points, light settings) to 56 s (24 atoms, 144 k-points) on 16 vCPUs (Intel Xeon), summing to 8.8 min.", "r²SCAN relaxation, 6 runs (spin-polarised): from 18 s (12 atoms, 240 k-points, 5 steps) to 76 s (24 atoms, 96 k-points, 8 steps) on 16 vCPUs, summing to 5.2 min.", "r²SCAN single point with band energies, 3 runs (12 atoms, 180 k-points, spin-polarised): from 31 s (bands at 15 k-points) to 59 s (bands at 155 k-points) on 16 vCPUs (Intel Xeon), summing to 2.0 min.", "Together these used 4.5 vCPU-hours."]}}